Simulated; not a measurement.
{"formula": "BaHgSe2", "space_group": "Pmc2_1", "property": "relaxed structure and ground state", "method": {"name": "PBE0", "program": "dft", "in_general": "The crystal is relaxed with density functional theory in a plane-wave PAW code, using PBE0, a hybrid functional with a quarter of exact exchange, with spin. DFT starts from a learned potential's guess (PET-MAD or PET-OMat) where that lies near the starting structure, and from the starting structure too where the guess goes far. A few collinear magnetic orders are tried wherever a moment survives, and the relaxation keeps the starting symmetry unless such an order lowers it. All this is at 0 K, for perfectly ordered crystals, without zero-point energy, spin–orbit coupling, a Hubbard U or long-range dispersion forces. Here r²SCAN relaxes each crystal first and searches its magnetic orders. PBE0 then relaxes it again on a coarser k-mesh, and its energy is corrected to the usual mesh by the change that r²SCAN shows between the two. In HSE06, where we tested it, that leaves an error of about 2 meV per atom in an insulator, and up to 20 in a metal. Where both functionals give a crystal no moments and a gap of over 0.15 eV, and r²SCAN shows that the coarser mesh displaces its structure, that is corrected in the same way."}, "structure": {"cell": {"a": 4.398, "b": 15.059, "c": 7.69}, "sites": [["Ba", "2a", 0, 0.1008, 0], ["Ba", "2a", 0, 0.3903, 0.3246], ["Hg", "2b", 0.5, 0.1424, 0.5064], ["Hg", "2b", 0.5, 0.3522, 0.8403], ["Se", "2a", 0, 0.2231, 0.6173], ["Se", "2b", 0.5, 0.0175, 0.2772], ["Se", "2b", 0.5, 0.2618, 0.108], ["Se", "2b", 0.5, 0.4694, 0.6155]], "relaxed_in": "PBE0", "starting_structure": "a measured one from the Crystallography Open Database", "before_relaxation": {"space_group": "Pmc2_1", "cell": {"a": 4.358, "b": 14.881, "c": 7.59}, "sites": [["Ba", "2a", 0, 0.1017, 0], ["Ba", "2a", 0, 0.3917, 0.322], ["Hg", "2b", 0.5, 0.1423, 0.5058], ["Hg", "2b", 0.5, 0.3504, 0.8371], ["Se", "2a", 0, 0.2247, 0.6183], ["Se", "2b", 0.5, 0.0166, 0.2766], ["Se", "2b", 0.5, 0.2608, 0.1106], ["Se", "2b", 0.5, 0.4703, 0.612]]}}, "values": {"volume_Å3_per_atom": 31.83, "density_g_per_cm3": 6.47, "formation_energy_eV_per_atom": -1.354, "band_gap_eV": 2.21, "least_direct_gap_eV": 2.27, "magnetic_order": "none"}, "measured": ["Measured at 153 K: a = 4.358 Å, b = 14.881 Å and c = 7.590 Å (Li et al., Journal of the American Chemical Society, 2016; COD 4125072). The relaxed volume is 3.5% larger. In the measured cell, the relaxed fractional coordinates put every atom within 0.04 Å of its measured place."], "notes_on_the_results": {"notes": ["Relaxed BaHgSe₂: space group Pmc2_1, 16 atoms in the primitive cell, 31.83 Å³ per atom, 6.47 g/cm³", "Neighbours: Ba1 has 7 Se (4 at 3.31, 2 at 3.38 and 1 at 3.47 Å). Ba2 has 7 Se at 3.36 to 3.45 Å. Hg1 has 4 Se (1 at 2.58, 2 at 2.65 and 1 at 3.18 Å) [HgSe₄, with angles of 84, 98, 112 and 124°; 1 more Se at 3.55 Å]. Hg2 has 5 Se (2 at 2.47, 2 at 3.40 and 1 at 3.42 Å, the nearest two 168° apart). Se1 has 4 Hg (2 at 2.65 and 2 at 3.40 Å, the nearest two 112° apart) and 2 Ba at 3.38 and 3.47 Å. Se2 has 2 Hg at 2.58 and 3.18 Å and 4 Ba at 3.31 Å. Se3 and Se4 have 1 Hg at 2.47 Å and 4 Ba at 3.36 to 3.45 Å.", "Formation energy: −1.354 eV per atom, from bcc Ba (space group Im-3m), bcc Hg (space group Im-3m; PBE0 puts this form 18 meV per atom lower than α-Hg) and trigonal Se (space group P3_121).", "Magnetism: no moments.", "r²SCAN had relaxed the crystal to 31.80 Å³ per atom.", "Band gap (PBE0): 2.21 eV, indirect, from a point near k = (0.06, 0, 0) to the zone-boundary point k = (0, 0.5, 0). At their nearest, the two edges' k-points lie 0.22 Å⁻¹ apart. The least direct gap is 2.27 eV, at the zone-boundary point k = (0, 0.5, 0). On this structure r²SCAN's gap is 1.23 eV, and its least direct gap is 1.27 eV. Here k is in the reciprocal axes of the conventional cell."]}, "run_times": {"this_calculation": ["r²SCAN single point, 4 runs (16 atoms): from 23 s (18 k-points) to 95 s (96 k-points) on 4 vCPUs, summing to 3.4 min.", "r²SCAN relaxation (16 atoms, 24 k-points, 6 steps): 12 s on 16 vCPUs (AMD EPYC).", "PBE0 relaxation (16 atoms, 18 k-points, 6 steps): 2.4 min on 16 vCPUs (Intel Xeon).", "r²SCAN single point with band energies (16 atoms, 24 k-points, bands at 30 k-points): 18 s on 16 vCPUs (Intel Xeon).", "r²SCAN single point with band energies, 2 runs (16 atoms, 24 k-points): 28 s (bands at 7 k-points) and 34 s (bands at 8 k-points) on 4 vCPUs (AMD EPYC).", "PBE0 single point with band energies (16 atoms, 30 k-points, bands at 2 k-points): 49 s on 32 vCPUs (AMD EPYC).", "Together these used 90 vCPU-minutes."]}}